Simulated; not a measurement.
{"formula": "C9H7Mo2N7O6", "space_group": "P-1", "property": "Bader charges", "method": {"name": "r²SCAN+rVV10, with Bader's analysis of the density", "program": "our DFT code", "known_error": "In our tests on over 100 crystals, our DFT code's and VASP's mean charges of an element differed by 0.01 e in the median, and by about 0.3 e at most, in perchlorates, where our DFT code's match a calculation with all the electrons."}, "notes": ["Sites are numbered by element in the order of the structure's list, and are given only where an element's atoms differ by 0.05 e or more.", "A Bader charge is not an oxidation state: in a salt it's usually smaller, and in an alloy it also counts how the atoms share the space.", "Our own script averages the atoms' charges, and gives any maximum of the density on a bond between two like atoms of a non-metal or metalloid to those atoms.", "The remaining notes are on the crystal's structure and ground state.", "The gap in r²SCAN+rVV10 is typically 20 to 30% too narrow, by our tests."], "structure": {"cell": {"a": 7.145, "b": 7.221, "c": 13.326, "alpha": 87.33, "beta": 80.65, "gamma": 87.33}, "sites": [["Mo", "2i", 0.1836, 0.1204, 0.4323], ["Mo", "2i", 0.2036, 0.6178, 0.462], ["C", "2i", 0.0335, 0.3173, 0.746], ["C", "2i", 0.1669, 0.265, 0.9502], ["C", "2i", 0.2551, 0.281, 0.0346], ["C", "2i", 0.2658, 0.1348, 0.6804], ["C", "2i", 0.2768, 0.2245, 0.8571], ["C", "2i", 0.4418, 0.7937, 0.0667], ["C", "2i", 0.4523, 0.257, 0.0262], ["C", "2i", 0.449, 0.7141, 0.889], ["C", "2i", 0.4719, 0.1899, 0.8489], ["O", "2i", 0.0976, 0.381, 0.4427], ["O", "2i", 0.1295, 0.8732, 0.495], ["O", "2i", 0.1508, 0.0789, 0.3124], ["O", "2i", 0.3119, 0.557, 0.5642], ["O", "2i", 0.3813, 0.6423, 0.3624], ["O", "2i", 0.4222, 0.1304, 0.4254], ["N", "2i", 0.0133, 0.2901, 0.6521], ["N", "2i", 0.16, 0.1761, 0.6109], ["N", "2i", 0.192, 0.2212, 0.7675], ["N", "2i", 0.2195, 0.6934, 0.8061], ["N", "2i", 0.2579, 0.7375, 0.8946], ["N", "2i", 0.3838, 0.6458, 0.7512], ["N", "2i", 0.4688, 0.3444, 0.2017], ["H", "2i", 0.0137, 0.2823, 0.9591], ["H", "2i", 0.0571, 0.5935, 0.2026], ["H", "2i", 0.1697, 0.3091, 0.1077], ["H", "2i", 0.2901, 0.8199, 0.0723], ["H", "2i", 0.391, 0.0441, 0.67], ["H", "2i", 0.3916, 0.6047, 0.6775], ["H", "2i", 0.4423, 0.843, 0.2231]], "relaxed_in": "r²SCAN+rVV10", "starting_structure": "a measured one from the Crystallography Open Database"}, "values": {"mean_charges_e": {"Mo": 2.76, "C": 0.39, "O": -0.94, "N": -0.67, "H": 0.19}, "charges_of_unlike_sites_e": {"C1": 1.1, "C2": 0.01, "C3": 0.0, "C4": 1.11, "C5": 0.3, "C6": 0.0, "C7": 0.02, "C8": 1.0, "C9": 0.01, "O1": -1.15, "O2": -1.15, "O3": -0.81, "O4": -0.86, "O5": -0.83, "O6": -0.84, "N1": -0.83, "N2": -0.83, "N3": -1.36, "N4": -0.08, "N5": -0.63, "N6": -0.33, "N7": -0.64, "H1": 0.1, "H2": 0.17, "H3": 0.1, "H4": 0.07, "H5": 0.21, "H6": 0.56, "H7": 0.11}, "mean_basin_volumes_Å3": {"Mo": 9.5, "C": 9.9, "O": 15.8, "N": 12.9, "H": 5.6}}, "ground_state": {"method": "r²SCAN+rVV10", "program": "our DFT code", "energy_above_hull_meV_per_atom": 240, "magnetic_order": "none"}, "run_times": {"this_property": ["Our DFT code, r²SCAN+rVV10 single point with Bader charges (62 atoms, 72 k-points): 63 s on 16 vCPUs (AMD EPYC)."]}}